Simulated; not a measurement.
{"formula": "NaLuCu2P2", "space_group": "P-3m1", "property": "plasma frequency and Fermi velocity", "method": {"name": "r²SCAN", "program": "The DFT code and BoltzTraP2 26.3.1", "known_error": "In our tests on 28 metals, its plasma frequencies missed the measured ones by 13% in the median and were mostly too high, most of all in the magnets Fe and FeSn, at 1.7 and 2.6 times the measured."}, "notes": ["BoltzTraP2 interpolated the bands from 261 irreducible k-points. The sums over the Fermi surface are at 300 K, without spin–orbit coupling. The plasma frequency is Drude's, unscreened. All electrons are taken to have one mean free path λ, which isn't calculated. Correlations that make electrons heavier are left out."], "structure": {"cell": {"a": 3.938, "c": 7.796}, "sites": [["Na", "1a", 0, 0, 0], ["Lu", "1b", 0, 0, 0.5], ["Cu", "2d", "1/3", "2/3", 0.2635], ["P", "2d", "1/3", "2/3", 0.7238]], "relaxed_in": "r²SCAN", "starting_structure": "a calculated one, made by putting other elements into a structure from the Materials Project or the Crystallography Open Database and relaxing it with the learned potential PET-OMat"}, "values": {"plasma_frequency_eV": 2.38, "rms_fermi_velocity_1e5_m_per_s": 5.85, "resistivity_times_mean_free_path_1e-16_ohm_m2": 54.0, "lowest_plasma_frequency_eV": 1.46, "highest_plasma_frequency_eV": 2.72, "resistivity_times_mean_free_path_along_best_axis_1e-16_ohm_m2": 44.0, "resistivity_times_mean_free_path_along_worst_axis_1e-16_ohm_m2": 98.7}, "ground_state": {"method": "r²SCAN", "program": "dft", "energy_above_hull_meV_per_atom": 0, "magnetic_order": "none"}, "notes_on_the_results": {"notes": ["The plasma frequency is 2.72 eV in the ab plane and 1.46 along c, with a root mean square of 2.38. On their own k-mesh, these sums have 0.11 states per eV and atom at the Fermi level.", "The resistivity times λ is 44.0 × 10⁻¹⁶ Ω m² in the ab plane and 98.7 along c, with a harmonic mean of 54.0."]}, "run_times": {"this_property": ["r²SCAN single point with band energies, 2 runs (6 atoms, 500 k-points): 17 s (bands at 100 k-points) and 22 s (bands at 261 k-points) on 4 vCPUs (Intel Xeon).", "r²SCAN single point with band energies (6 atoms, 500 k-points, bands at 320 k-points): 9 s on 16 vCPUs (Intel Xeon).", "BoltzTraP2, band interpolation and Boltzmann transport, 2 runs (6 atoms, 3 bands): 4 s (100 irreducible k-points) and 4 s (261 irreducible k-points) on 4 vCPUs (Intel Xeon).", "Together these used 5.5 vCPU-minutes."]}}